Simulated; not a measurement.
{"formula": "SrRhSi2", "space_group": "Cmcm", "property": "plasma frequency and Fermi velocity", "method": {"name": "r²SCAN", "program": "The DFT code and BoltzTraP2 26.3.1", "known_error": "In our tests on 28 metals, its plasma frequencies missed the measured ones by 13% in the median and were mostly too high, most of all in the magnets Fe and FeSn, at 1.7 and 2.6 times the measured."}, "notes": ["BoltzTraP2 interpolated the bands from 228 irreducible k-points. The sums over the Fermi surface are at 300 K, without spin–orbit coupling. The plasma frequency is Drude's, unscreened. All electrons are taken to have one mean free path λ, which isn't calculated. Correlations that make electrons heavier are left out."], "structure": {"cell": {"a": 3.997, "b": 11.71, "c": 6.829}, "sites": [["Sr", "4c", 0, 0.0548, 0.25], ["Rh", "4c", 0, 0.7846, 0.25], ["Si", "8f", 0, 0.3216, 0.0563]], "relaxed_in": "r²SCAN", "starting_structure": "a guess, made by putting other elements into a known structure and scaling its cell"}, "values": {"plasma_frequency_eV": 4.41, "rms_fermi_velocity_1e5_m_per_s": 6.75, "resistivity_times_mean_free_path_1e-16_ohm_m2": 17.8, "lowest_plasma_frequency_eV": 3.24, "highest_plasma_frequency_eV": 5.52, "resistivity_times_mean_free_path_along_best_axis_1e-16_ohm_m2": 11.9, "resistivity_times_mean_free_path_along_worst_axis_1e-16_ohm_m2": 28.1}, "ground_state": {"method": "r²SCAN", "program": "dft", "energy_above_hull_meV_per_atom": 62, "magnetic_order": "none"}, "notes_on_the_results": {"notes": ["The plasma frequency is 5.52 eV along a, 4.16 along c and 3.24 along b, with a root mean square of 4.41. On their own k-mesh, these sums have 0.33 states per eV and atom at the Fermi level.", "The resistivity times λ is 11.9 × 10⁻¹⁶ Ω m² along a, 20.6 along c and 28.1 along b, with a harmonic mean of 17.8.", "The remaining notes are on the crystal's structure and ground state.", "Another structure of this formula, one from Alexandria in space group P2_1/m, lies 44 meV per atom below the crystal."]}, "run_times": {"this_property": ["r²SCAN single point with band energies (8 atoms, 300 k-points, bands at 99 k-points): 33 s on 4 vCPUs (Intel Xeon).", "r²SCAN single point with band energies, 2 runs (8 atoms, 300 k-points): 5 s (bands at 228 k-points) and 21 s (bands at 320 k-points) on 16 vCPUs.", "BoltzTraP2, band interpolation and Boltzmann transport, 2 runs (8 atoms, 5 bands): 5 s (228 irreducible k-points) and 6 s (99 irreducible k-points) on 4 vCPUs (AMD EPYC).", "Together these used 9.9 vCPU-minutes."]}}